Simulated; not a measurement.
{"formula": "Y2Cu2Zn15", "space_group": "R-3m", "property": "relaxed structure and formation energy", "method": {"name": "r²SCAN", "program": "dft", "known_error": "On alloys and other crystals with few anions or none in our tests, it missed measured formation enthalpies by 0.05 eV per atom and volumes by 1.5% on average. Its competing phases and elements may have used any of our builds. Put on one zero, their energies agreed within 0.13 meV per atom in nine of ten, but about one magnetic run in fifty ended in another state."}, "notes": ["A learned potential took the relaxation's first steps, and DFT finished it. No distortion of lower symmetry was looked for, except any that an order of spins or orbitals brings, so the crystal may be unstable against one.", "The hull is built from a list of measured and predicted phases of these elements, in the same method. Most of those were relaxed by a learned potential and then loosely by DFT, which in a few left the potential's cell as it was.", "In our tests the cohesive energies of 22 transition metals missed by 0.4 eV per atom on average, and a compound carries its elements' errors in proportion.", "The states at the Fermi level are averaged over about 0.1 eV.", "A label such as Zn1 counts that element's sites, in the structure's order.", "The formation energy is relative to hcp Y (ferromagnetic in r²SCAN, unlike the real metal; the moments lower that metal by about 40 meV per Y atom), fcc Cu and hcp Zn.", "Our list of phases has no other structure of this formula, so none was compared."], "structure": {"cell": {"a": 8.795, "c": 12.924}, "sites": [["Y", "6c", 0, 0, 0.3356], ["Cu", "6c", 0, 0, 0.0998], ["Zn", "9d", 0.5, 0, 0.5], ["Zn", "18f", 0.2897, 0, 0], ["Zn", "18h", 0.1643, 0.8357, 0.4861]], "relaxed_in": "r²SCAN", "before_relaxation": {"source": "a calculated one from the Alexandria database", "space_group": "R-3m", "cell": {"a": 8.922, "c": 13.108}, "sites": [["Y", "6c", 0, 0, 0.3352], ["Cu", "6c", 0, 0, 0.1004], ["Zn", "9d", 0.5, 0, 0.5], ["Zn", "18f", 0.2908, 0, 0], ["Zn", "18h", 0.1636, 0.8364, 0.4847]]}}, "values": {"formation_energy_eV_per_atom": -0.266, "energy_above_hull_meV_per_atom": 29, "cohesive_energy_eV_per_atom": 2.27, "band_gap_eV": 0.0, "states_at_fermi_level_per_eV_per_atom": 0.35, "unenhanced_sommerfeld_coefficient_mJ_per_K2_per_mol_of_atoms": 0.82, "density_g_per_cm3": 7.4, "volume_Å3_per_atom": 15.19, "magnetic_order": "none", "dimensions_of_bonding": 3, "is_polar": false, "nearest_neighbours_Å": {"Zn–Zn": 2.52, "Cu–Cu": 2.58, "Y–Cu": 3.05}, "neighbours": {"Y": "1 Cu at 3.05 Å and 18 Zn at 3.14 to 3.40 Å", "Cu": "1 Cu at 2.58 Å, 12 Zn (3 at 2.68, 3 at 2.78 and 6 at 2.86 Å) and 1 Y at 3.05 Å", "Zn1": "8 Zn (4 at 2.52 and 4 at 2.56 Å), 2 Cu at 2.68 Å and 2 Y at 3.35 Å [icosahedron]", "Zn2": "8 Zn at 2.52 to 2.71 Å, 2 Cu at 2.86 Å and 2 Y at 3.14 Å [distorted icosahedron]", "Zn3": "8 Zn at 2.53 to 2.71 Å, 1 Cu at 2.78 Å and 3 Y (1 at 3.17, 1 at 3.26 and 1 at 3.40 Å) [distorted icosahedron]"}, "lowest_mixture_of_other_formulas": [{"formula": "Y2Cu3Zn14", "space_group": "R-3m", "share_of_atoms": 0.667, "formation_energy_eV_per_atom": -0.3, "structure_is_from": "our own calculations"}, {"formula": "Y2Zn17", "space_group": "R-3m", "share_of_atoms": 0.333, "formation_energy_eV_per_atom": -0.283, "structure_is_from": "the Materials Project"}], "energy_above_that_mixture_meV_per_atom": 29}, "notes_on_the_results": {"notes": ["The relaxed crystal is itself among the listed phases, one from Alexandria.", "No lower state came from starting with parallel spins."]}, "run_times": {"relaxation_and_ground_state": ["The learned potential PET-MAD, first guess at the structure, which DFT may not use (19 atoms): 11 s on 4 vCPUs (AMD EPYC).", "r²SCAN single point, 2 runs (19 atoms): 11 s (112 k-points, light settings) and 16 s (32 k-points, spin-polarised) on 4 vCPUs (AMD EPYC).", "r²SCAN single point, 3 runs (19 atoms): from 9 s (112 k-points, spin-polarised, light settings) to 11 s (400 k-points) on 16 vCPUs (AMD EPYC), summing to 30 s.", "r²SCAN relaxation (19 atoms, 175 k-points, 4 steps): 11 s on 16 vCPUs (AMD EPYC).", "r²SCAN single point with band energies (19 atoms, 175 k-points, bands at 98 k-points): 19 s on 16 vCPUs (AMD EPYC).", "Together these used 19 vCPU-minutes."]}}